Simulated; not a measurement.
{"formula": "C7H8N2O4", "space_group": "P-1", "property": "Bader charges", "method": {"name": "r²SCAN+rVV10, with Bader's analysis of the density", "program": "our DFT code", "known_error": "In our tests on over 100 crystals, our DFT code's and VASP's mean charges of an element differed by 0.01 e in the median, and by about 0.3 e at most, in perchlorates, where our DFT code's match a calculation with all the electrons."}, "notes": ["Sites are numbered by element in the order of the structure's list, and are given only where an element's atoms differ by 0.05 e or more.", "A Bader charge is not an oxidation state: in a salt it's usually smaller, and in an alloy it also counts how the atoms share the space.", "Our own script averages the atoms' charges, and gives any maximum of the density on a bond between two like atoms of a non-metal or metalloid to those atoms.", "The remaining notes are on the crystal's structure and ground state.", "In a crystal of molecules, the gap in r²SCAN+rVV10 was typically 35 to 45% narrower than by G₀W₀ in our tests."], "values": {"mean_charges_e": {"C": 0.75, "H": 0.31, "O": -1.25, "N": -1.37}, "charges_of_unlike_sites_e": {"C1": -0.05, "C2": 1.67, "C3": -0.03, "C4": 0.4, "C5": 0.42, "C6": 1.74, "C7": 1.13, "H1": 0.08, "H2": 0.1, "H3": 0.16, "H4": 0.14, "H5": 0.66, "H6": 0.57, "H7": 0.55, "H8": 0.2}, "mean_basin_volumes_Å3": {"C": 9.0, "H": 4.2, "O": 17.2, "N": 14.5}}, "structure": {"cell": {"a": 7.432, "b": 7.397, "c": 8.222, "alpha": 71.98, "beta": 82.66, "gamma": 65.68}, "sites": [["C", "2i", 0.0716, 0.3731, 0.298], ["C", "2i", 0.1267, 0.6169, 0.7253], ["C", "2i", 0.166, 0.2843, 0.4476], ["C", "2i", 0.1857, 0.0948, 0.0236], ["C", "2i", 0.1902, 0.9418, 0.1691], ["C", "2i", 0.3665, 0.271, 0.4719], ["C", "2i", 0.3873, 0.7973, 0.9804], ["H", "2i", 0.0978, 0.2149, 0.5601], ["H", "2i", 0.1387, 0.4405, 0.1835], ["H", "2i", 0.1102, 0.2602, -0.0063], ["H", "2i", 0.1229, 0.9463, 0.2924], ["H", "2i", 0.3474, 0.6785, 0.6119], ["H", "2i", 0.3502, 0.0744, 0.7863], ["H", "2i", 0.3572, 0.6127, 0.2244], ["H", "2i", 0.4898, 0.6857, 0.9192], ["O", "2i", 0.2062, 0.5388, 0.8663], ["O", "2i", 0.2066, 0.6985, 0.5852], ["O", "2i", 0.4452, 0.1755, 0.6156], ["O", "2i", 0.449, 0.3572, 0.3442], ["N", "2i", 0.3096, 1.0005, 0.9082], ["N", "2i", 0.3162, 0.7586, 0.1384]], "relaxed_in": "r²SCAN+rVV10", "starting_structure": "a measured one from the Crystallography Open Database"}, "ground_state": {"method": "r²SCAN+rVV10", "program": "our DFT code", "energy_above_hull_meV_per_atom": 203, "magnetic_order": "none"}, "notes_on_the_results": {"notes": ["The remaining notes are on the crystal's structure and ground state.", "Its volume ends 7% smaller than in the measured structure from which it began. The calculation leaves out thermal and zero-point expansion."]}, "run_times": {"this_property": ["Our DFT code, r²SCAN+rVV10 single point with Bader charges (42 atoms, 120 k-points): 26 s on 16 vCPUs (Intel Xeon)."]}}